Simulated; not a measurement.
{"material": "amorphous Sr₀.₇Ga₀.₃O₁.₁₅ on Ge", "family": "amorphous insulators on silicon, germanium and other cubic channels", "design": {"channel": "Ge", "host": "Sr", "guest": "Ga", "share": 0.3, "nitrogen": 0}, "what": "band alignment of amorphous Sr₀.₇Ga₀.₃O₁.₁₅ and Ge(001), as the mean of 10 stacks", "method": "A stack is periodic, with two abrupt interfaces on Ge(001), and has no native oxide, interlayer or hydrogen. No fixed charge is added. The insulator has just enough extra anions to take the electrons of the faces' cut bonds. The insulator was melted and quenched between the faces by the learned potential PET-MAD, with every mass set to 25 u, under restraints that keep the channel whole, its back bonds free of anions, the anions apart and the film unpolarised. Then r²SCAN relaxed it for up to about eight steps at one k-point, with the channel's inner planes held, and lined up the two sides by the potentials at their atoms. The insulator's edges are medians over 6 cells of the glass alone, which PET-MAD quenched and r²SCAN relaxed. They are from PBE0 with 1/ε∞ of exact exchange, in one snapshot of PET-MAD's zero-point and 300 K vibrations. The channel's edges are HSE06's at r²SCAN's lattice, with the valence edge raised as spin–orbit coupling raises r²SCAN's. The code is our DFT code, but for the channel's lattice and spin–orbit shift and the glass's ε∞, which are VASP's. VASP is version 6.6.1, in our patched build r9 for the channel, and our patched build r10 for the permittivity. Stacks and cells of the glass are tested by their structures, with limits of our own, and those that fail are left out of the means. A stack fails if no chain of bonds leads through its insulator, if it holds a molecule of N₂, or if it partly crystallised. A cell of the glass fails for either of the last two reasons, and also counts as partly crystallised if neighbouring cations' bond-order vectors q₆ overlap by over 0.5 on average. One with a bond between two anions is also run in r²SCAN on 2×2×2 k-points, and fails unless it has a gap of at least 0.5 eV there. Any that fail several tests are counted under only one. The method's own check against measurements was made without these tests. PET-MAD gives forces in two ways, as the gradient of its energy and by a quicker direct prediction, which needn't agree with it. The glass alone was quenched with the gradient. The stacks, and the glasses in the method's own check against measurements, were quenched with the direct forces. On average, the middles of the stacks' films are 92% as dense as the glass. The optical permittivity is from r²SCAN in VASP.", "check_against_measurements": {"summary": "This method failed its check, against internal photoemission from one group on 12 channels and photoemission from seven groups on silicon. Between channels, a change in the insulator's conduction edge over the channel's valence edge was 0.68 eV off (root mean square), where 0.5 was allowed and predicting no change gives 0.70. A change of insulator was 0.69 eV off for electrons, against 0.64, and 0.87 for holes, against 0.92. Without silica, both were about twice as far off as predicting no change. Against internal photoemission, the conduction edges of insulators other than silica lay 0.5 eV too low on silicon, on average, and 0.5 eV too high on germanium. Barriers for holes were 0.7 eV too high on average, and Al₂O₃'s and HfO₂'s on silicon 0.9 to 2.3 eV too high. Nine of the alloy channels weren't compared, SiGe among them. The channel's gap, which the barrier for electrons subtracts, is unchecked, as are the density, the permittivity and the bonds.", "properties": {}}, "caveats": ["The potential feels no long-range field, and it sets where the ions near the interface end up, and so the interface's dipole. Melting eight pairs again in r²SCAN moved their mean barriers by up to 0.7 eV, and the standard errors leave that out.", "A stack has a gap if r²SCAN gives it over 0.3 eV at its one k-point. The others are averaged in, and the mean is unsound if they are the majority.", "By our own rule, a cell is partly crystallised if its cations' strongest Bragg peak is over half a perfect crystal's. Glassy ones have 0.15 to 0.4 of it, and some lie between.", "The hybrid's gaps of these glasses can miss those of real films by about 2 eV either way. Silica's is 9.9 eV against a measured 8.9 (Afanas'ev and Stesmans, 2000)."], "percent_of_stacks_with_a_gap": 100.0, "channel_gap_ev": 0.618, "values": {"electron_barrier_ev": 1.699, "hole_barrier_ev": 2.678, "insulator_gap_ev": 4.994, "density_g_cm3": 4.501, "optical_permittivity": 3.197}, "standard_errors_of_sampling": {"electron_barrier_ev": 0.171, "hole_barrier_ev": 0.167, "insulator_gap_ev": 0.177, "density_g_cm3": 0.046, "optical_permittivity": 0.025}, "standard_deviation_between_stacks_ev": 0.445, "with_the_glass_edges_from": {"r2scan": {"electron_barrier_ev": 0.988, "hole_barrier_ev": 1.299}, "hse06": {"electron_barrier_ev": 1.241, "hole_barrier_ev": 2.029}, "dielectric_dependent_pbe0_at_rest": {"electron_barrier_ev": 1.756, "hole_barrier_ev": 2.787}}, "tests_of_the_structures": {"stacks": {"calculated": 10, "passed": 10}, "cells_of_the_glass": {"calculated": 6, "passed": 6}}, "definitions": "The barrier for holes is the channel's valence edge less the insulator's, and that for electrons is the insulator's conduction edge less the channel's. By our own rule, the glass's valence edge passes over one filled level for every 20 anions, which in oxides usually puts it 0.2 to 0.7 eV under the highest, and with nitrogen can put it further. Its conduction edge passes over up to as many empty levels that are spread over fewer than ten atoms.", "run_times": ["r²SCAN and HSE06 on the channel's crystal in our DFT code (8 atoms): 44 s on 16 vCPUs (Intel Xeon).", "melt and quench of the insulator on the channel with PET-MAD, 10 runs (233 atoms): 810 to 2,174 s each on 16 vCPUs (AMD EPYC).", "r²SCAN relaxation of the stack in our DFT code, 10 runs (233 atoms): 256 to 824 s each on 16 vCPUs (AMD EPYC, Intel Xeon).", "melt, quench and vibrations of the glass with PET-MAD, on its energy's gradient, 6 runs (101 atoms): 3,035 to 3,146 s each on 4 vCPUs (AMD EPYC).", "r²SCAN relaxation of the glass in our DFT code, 6 runs (101 atoms): 178 to 667 s each on 16 vCPUs (AMD EPYC, Intel Xeon).", "levels of the glass in our DFT code, once with HSE06 and twice with dielectric-dependent PBE0, 6 runs (101 atoms): 271 to 488 s each on 16 vCPUs (AMD EPYC)."]}